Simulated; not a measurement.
{"formula": "Ti2Sn", "space_group": "P6_3/mmc", "property": "Seebeck coefficient against doping and temperature", "of": {"carriers": "holes"}, "method": {"name": "Boltzmann equation at a constant relaxation time, on r²SCAN's bands with spin–orbit coupling", "program": "The DFT code and BoltzTraP2 26.3.1", "known_error": "In our tests on six undoped semimetals at 300 K, it had the wrong sign in four, and missed the measured coefficients by 9 to 177 μV/K. In our tests on 18 doped crystals with gaps under 1 eV in r²SCAN, it missed 76 measured coefficients by 24 μV/K in the median, and nine in ten by under 100."}, "notes": ["BoltzTraP2 interpolated the bands from 564 k-points that symmetry leaves distinct, and misses further points near the edges by about 2 meV.", "Each mass is that of one parabolic band with as many holes and the same conductivity or Seebeck coefficient. Those are of the holes alone, and count the undoped crystal's own among them.", "The values without an axis are for grains of all orientations side by side.", "While one sign of carrier conducts, the coefficient depends on how the relaxation time changes with energy, and not on its length. The second set of values has scattering in proportion to the density of states, which in doped crystals missed measurements by more, nearly always falling short, and sometimes had the wrong sign. Among undoped semimetals it had the measured sign in CoSi, NbP, NbAs and TaAs, but on r²SCAN's bands not in Fe₂VAl.", "Doping only moves the Fermi level in the static crystal's bands, which is crude at 10²¹ per cm³. Phonon drag and polarons are left out, and whether the crystal can be so doped or so heated isn't calculated.", "The remaining notes are on the crystal's structure and ground state.", "A real form can lie above another if it is made at high pressure or temperature. DFT can also misrank two forms, as r²SCAN puts rutile above anatase, and hcp Co above bcc."], "caution": "Some of these results are doubtful; see the notes after them.", "structure": {"cell": {"a": 4.734, "c": 5.626}, "sites": [["Ti", "2a", 0, 0, 0], ["Ti", "2c", "1/3", "2/3", 0.25], ["Sn", "2d", "1/3", "2/3", 0.75]], "relaxed_in": "r²SCAN", "starting_structure": "a measured one from the Crystallography Open Database"}, "values": {"net_doping_per_cm3": [1e+18, 1e+19, 1e+20, 1e+21], "seebeck_coefficient_microvolt_per_K": {"300 K": [16, 18, 28, 56], "600 K": [8, 9, 14, 54], "900 K": [8, 8, 11, 34]}, "seebeck_coefficient_with_scattering_by_density_of_states_microvolt_per_K": {"300 K": [-9, -8, -8, -3], "600 K": [-4, -4, -5, -6], "900 K": [2, 2, 2, -2]}, "seebeck_coefficient_by_axis_microvolt_per_K": {"a": {"300 K": [16, 17, 28, 58], "600 K": [0, 1, 7, 54], "900 K": [-6, -6, -3, 27]}, "c": {"300 K": [17, 18, 29, 55], "600 K": [13, 13, 18, 54], "900 K": [18, 18, 20, 39]}}, "conductivity_over_relaxation_time_1e18_per_ohm_m_s": {"300 K": [42, 42, 43, 68], "600 K": [62, 62, 63, 72], "900 K": [82, 82, 82, 86]}, "conductivity_over_relaxation_time_by_axis_1e18_per_ohm_m_s": {"a": {"300 K": [23, 23, 24, 37], "600 K": [35, 35, 36, 41], "900 K": [49, 49, 49, 51]}, "c": {"300 K": [80, 80, 82, 130], "600 K": [120, 120, 120, 130], "900 K": [150, 150, 150, 160]}}, "undoped_seebeck_coefficient_microvolt_per_K": {"300 K": 16, "600 K": 8, "900 K": 8}, "undoped_seebeck_coefficient_with_scattering_by_density_of_states_microvolt_per_K": {"300 K": -9, "600 K": -4, "900 K": 2}, "undoped_seebeck_coefficient_by_axis_microvolt_per_K": {"a": {"300 K": 16, "600 K": 0, "900 K": -6}, "c": {"300 K": 17, "600 K": 13, "900 K": 17}}, "undoped_conductivity_over_relaxation_time_1e18_per_ohm_m_s": {"300 K": 42, "600 K": 62, "900 K": 82}, "undoped_conductivity_over_relaxation_time_by_axis_1e18_per_ohm_m_s": {"a": {"300 K": 23, "600 K": 35, "900 K": 49}, "c": {"300 K": 80, "600 K": 120, "900 K": 150}}, "undoped_carriers_of_each_sign_per_cm3": {"300 K": 2.2e+20, "600 K": 5.9e+20, "900 K": 1.2e+21}, "fermi_level_below_the_valence_band_top_eV": {"300 K": [0.03, 0.03, 0.04, 0.1], "600 K": [0.03, 0.03, 0.04, 0.08], "900 K": [0.03, 0.03, 0.04, 0.07]}, "conductivity_mass_in_electron_masses": {"300 K": [0.27, 0.27, 0.29, 0.45], "600 K": [0.51, 0.51, 0.52, 0.62], "900 K": [0.78, 0.78, 0.79, 0.85]}, "seebeck_mass_in_electron_masses": {"300 K": [2.2, 2.2, 2.3, 2.6], "600 K": [2.7, 2.7, 2.7, 2.8], "900 K": [2.9, 2.9, 2.9, 2.9]}, "highest_power_factor_over_relaxation_time_1e10_W_per_m_K2_s": {"300 K": 21, "600 K": 21, "900 K": 10}, "doping_at_that_power_factor_per_cm3": {"300 K": 1e+21, "600 K": 1e+21, "900 K": 1e+21}, "seebeck_coefficient_at_that_power_factor_microvolt_per_K": {"300 K": 56, "600 K": 54, "900 K": 34}, "overlap_of_these_bands_eV": 0.07}, "ground_state": {"method": "r²SCAN", "program": "dft", "energy_above_hull_meV_per_atom": 14, "magnetic_order": "none"}, "notes_on_the_results": {"notes": ["The undoped crystal's own electrons and holes change the coefficient by 10 μV/K or more up to 10²¹ per cm³ at 300 K, up to 10²¹ at 600 K and up to 10²¹ at 900 K, and the second set's often at heavier doping and lower temperature too. Those values hang on the overlap, and on giving electrons and holes the same relaxation time. HSE06 gives these bands no gap.", "The bands have an overlap of 0.07 eV, against an overlap of 0.07 eV without spin–orbit coupling. A narrow gap or an overlap can change much with the method, and these results with it.", "Within 0.3 eV of their top, the valence bands have maxima at a point near k = (0.3, 0.1, 0.25) (24 valleys) and at a point near k = (0.5, 0, 0.25) (6 valleys). Here k is in the reciprocal axes of the conventional cell. Valleys with a barrier of under 15 meV between them count as one.", "If the real crystal has a gap, even HSE06 may leave it too narrow or closed, since the structure was relaxed without one, which can move the bonds that set it.", "The undoped values hang on the overlap, and the coefficient above all on the assumption that electrons and holes have the same relaxation time. At 300 and 600 K the two sets disagree even in its sign, so the bands alone don't settle it.", "The highest power factor is sought among the dopings of 10¹⁷ to 10²¹ per cm³ that give the coefficient the carriers' own sign, and leave the Fermi level within 0.5 eV of the overlap. At 300, 600 and 900 K it is still rising at one of those limits. At 300, 600 and 900 K its coefficient is under 100 μV/K in size, so the carriers' own conduction of heat would leave a poor thermoelectric.", "The remaining notes are on the crystal's structure and ground state.", "The crystal lies 14 meV per atom above another structure of this formula, one from Alexandria in space group Pnma."]}, "run_times": {"this_property": ["r²SCAN+SOC single point with band energies, 4 runs (6 atoms, 648 k-points): from 14 s (bands at 40 k-points) to 39 s (bands at 207 k-points) on 16 vCPUs (AMD EPYC), summing to 2.0 min.", "BoltzTraP2, band interpolation and Boltzmann transport (6 atoms, 10 bands, 564 irreducible k-points): 37 s on 4 vCPUs (AMD EPYC).", "BoltzTraP2, band interpolation and search for valleys (6 atoms, 10 bands, 564 irreducible k-points): 29 s on 4 vCPUs (AMD EPYC).", "Together these used 36 vCPU-minutes."]}}